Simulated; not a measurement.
{"formula": "Sn2TeS3", "space_group": "C2/m", "property": "Bader charges", "method": {"name": "r²SCAN+rVV10, with Bader's analysis of the density", "program": "our DFT code", "known_error": "In our tests on over 100 crystals, our DFT code's and VASP's mean charges of an element differed by 0.01 e in the median, and by about 0.3 e at most, in perchlorates, where our DFT code's match a calculation with all the electrons."}, "notes": ["Sites are numbered by element in the order of the structure's list, and are given only where an element's atoms differ by 0.05 e or more.", "A Bader charge is not an oxidation state: in a salt it's usually smaller, and in an alloy it also counts how the atoms share the space.", "Our own script averages the atoms' charges, and gives any maximum of the density on a bond between two like atoms of a non-metal or metalloid to those atoms.", "The values leave out spin–orbit coupling.", "The remaining notes are on the crystal's structure and ground state.", "Without spin–orbit coupling, a narrow gap in r²SCAN+rVV10 of a compound of Sb, Te, Hg or Tl can be too wide as well as too narrow."], "caution": "The crystal's structure or ground state is in some doubt; see the notes after the results.", "structure": {"cell": {"a": 12.514, "b": 7.539, "c": 9.026, "beta": 133.59}, "sites": [["Sn", "4g", 0, 0.2456, 0], ["Sn", "4i", 0.2509, 0, 0.4963], ["Te", "4i", 0.4339, 0, 0.1658], ["S", "4i", 0.0287, 0, 0.8306], ["S", "8j", 0.2196, 0.2469, 0.6673]], "relaxed_in": "r²SCAN+rVV10", "starting_structure": "a calculated one from the Open Quantum Materials Database"}, "values": {"mean_charges_e": {"Sn": 1.48, "Te": -0.35, "S": -0.87}, "charges_of_unlike_sites_e": {"Sn1": 1.42, "Sn2": 1.54}, "mean_basin_volumes_Å3": {"Sn": 16.0, "Te": 37.0, "S": 28.4}}, "ground_state": {"method": "r²SCAN+rVV10", "program": "our DFT code", "energy_above_hull_meV_per_atom": 40, "magnetic_order": "none"}, "notes_on_the_results": {"notes": ["The remaining notes are on the crystal's structure and ground state.", "The crystal's relaxation moved far from the starting structure.", "The crystal's relaxation began in space group P-1 with 12 atoms in the primitive cell, and ended within 0.03 Å of the higher symmetry of space group C2/m."]}, "run_times": {"this_property": ["Our DFT code, r²SCAN+rVV10 single point with Bader charges (12 atoms, 5×5×5 k-mesh): 15 s on 16 vCPUs (AMD EPYC)."]}}